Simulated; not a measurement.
{"material": "amorphous Hf₆₃Zr₂₀Al₁₇ oxide", "family": "amorphous high-κ oxides", "design": {"base": "Hf", "second": "Al", "second_percent": 17, "third": "Zr", "third_percent": 20, "fourth": null, "fourth_percent": 0, "nitrogen": 0}, "nominal_atomic_percent": {"Al": 5.83, "Hf": 21.61, "O": 65.69, "Zr": 6.86}, "method": "One cell of this glass, which learned potentials quenched from the melt and DFT then relaxed. One cell's values scatter about the glass's. Springs kept the hot anions from pairing. So fast a quench leaves more disorder than a real glass has, and the composition may really crystallise or unmix. VASP then calculated the cells in r²SCAN+rVV10 at one k-point, without spin. A cell counts as relaxed if no force is over 0.15 eV/Å. A learned potential proposes how the ions follow a strain or a field, and directions in which it slides are pinned. That can leave one cell's modulus a fifth too high. The moduli are Voigt's averages, an upper bound. Neighbours are counted within 1.32 times the cation's usual distance to its three nearest anions, and their means are over the cations. The mean bond length averages each kind of bond's median. The formation energy is from the elements' crystals and molecules, whose runs had their own cutoff and k-meshes, with no correction. The electrons' responses are plain r²SCAN's. The spectrum is of independent electrons on a finer mesh, with the empty bands raised by HSE06's shift. Tauc's line is fitted where α is 30,000 to 200,000 per cm, and no gap is given where it ends well below the cells' lowest transitions. The index is at 633 nm, from ε∞ in a finite field, with that spectrum's dispersion.", "check_against_measurements": {"summary": "Against measurements on dense films and bulk glasses of oxides and oxynitrides, this method's mean error, and its root-mean-square error in a change, were: density 1% low and 5% (45 cases); Young's modulus 18% low and 21% (29 cases); index 1% high and 3% (34 cases); dielectric constant κ 3% low and 37% (76 cases); Tauc gap 13% low and 23% (31 cases, and 1 with no value). Over amorphous materials of all sorts, they were 1% high and 2% for 50 bond lengths, and 1% high and 13% for 53 coordination numbers. No formation energy or thermal conductivity was compared.", "properties": {"density": {"bar": "met", "least_change_taken_as_resolved": "12%"}, "Young's modulus": {"bar": "missed, with an error in a change of 21% (23% among films), against a bar of 11% and 64% for predicting no change", "least_change_taken_as_resolved": "26%"}, "refractive index": {"bar": "missed, with an error in a change of 4.1% among films, against a bar of 3.5% and 19% for predicting no change", "least_change_taken_as_resolved": "7%"}, "dielectric constant κ": {"bar": "missed, with an error in a change of 37% (45% among films), against a bar of 15% and 90% for predicting no change", "least_change_taken_as_resolved": "57%"}, "Tauc gap": {"bar": "missed, with an error in a change of 23%, against a bar of 9% and 39% for predicting no change", "least_change_taken_as_resolved": "26%"}, "mean bond length": {"bar": "missed, with an error in a change of 2.7% among films, against a bar of 2% and 22% for predicting no change", "least_change_taken_as_resolved": "4%"}, "mean coordination number": {"bar": "missed, with an error in a change of 13% (15% among films), against a bar of 10% and 69% for predicting no change", "least_change_taken_as_resolved": "17%"}}}, "atoms_in_the_cell": {"Al": 6, "Hf": 22, "O": 67, "Zr": 7}, "density_g_per_cm3": 7.603, "youngs_modulus_gpa": 135.013, "mean_coordination": 5.971, "mean_bond_length_angstrom": 2.056, "formation_energy_ev_per_atom": -3.628, "bulk_modulus_gpa": 99.816, "shear_modulus_gpa": 52.964, "failures": [], "structure_from_the_learned_potential": {"cubic_cell_side_angstrom": 10.856, "positions_angstrom": {"Al": [[8.137, 9.197, 6.848], [10.246, 0.269, 8.295], [4.114, 4.688, 3.608], [10.318, 7.47, 10.763], [2.12, 1.671, 9.084], [3.438, 4.707, 8.654]], "Hf": [[7.044, 1.699, 8.228], [4.492, 9.195, 1.524], [10.821, 8.4, 5.966], [10.667, 0.163, 0.485], [9.839, 4.596, 1.926], [1.558, 2.536, 2.878], [4.289, 10.504, 9.587], [9.621, 1.419, 3.362], [7.134, 9.862, 3.646], [5.289, 0.359, 5.899], [8.035, 5.019, 9.229], [0.861, 9.126, 2.92], [5.764, 7.732, 8.41], [5.757, 5.505, 6.06], [10.239, 2.697, 6.467], [2.672, 7.652, 9.414], [4.862, 5.541, 0.349], [6.934, 2.813, 4.489], [1.827, 4.831, 0.609], [2.077, 10.574, 6.471], [4.046, 2.248, 1.021], [7.585, 2.423, 0.595]], "O": [[9.035, 10.41, 3.671], [5.759, 9.006, 10.24], [0.947, 9.854, 4.844], [0.641, 0.339, 2.41], [2.553, 3.106, 8.15], [6.925, 9.929, 5.791], [10.59, 7.599, 3.913], [8.657, 8.078, 0.326], [9.96, 4.865, 4.067], [3.676, 4.142, 10.311], [8.241, 5.757, 2.429], [8.775, 3.96, 0.207], [6.861, 9.458, 1.616], [8.984, 1.483, 7.866], [6.99, 0.859, 10.123], [6.937, 3.289, 9.328], [3.122, 9.236, 10.751], [0.703, 7.539, 9.5], [3.424, 1.365, 5.886], [2.198, 7.079, 4.824], [1.076, 4.593, 2.557], [3.587, 1.514, 10.05], [9.484, 6.341, 9.42], [0.986, 4.031, 6.298], [4.551, 6.313, 9.274], [4.778, 6.176, 4.279], [6.833, 5.929, 10.736], [2.292, 5.971, 8.17], [6.336, 2.172, 6.397], [5.22, 7.21, 1.52], [9.509, 4.186, 7.786], [9.583, 10.223, 9.719], [7.968, 2.64, 2.698], [5.122, 9.244, 3.529], [10.465, 2.611, 1.92], [2.784, 8.766, 2.729], [8.722, 7.799, 5.978], [3.829, 9.755, 5.8], [6.831, 5.921, 7.826], [10.789, 6.085, 0.968], [5.532, 0.299, 7.943], [2.592, 4.167, 4.384], [0.124, 9.035, 0.983], [8.781, 2.227, 5.142], [2.027, 2.76, 0.897], [4.385, 4.476, 7.129], [7.502, 7.844, 3.572], [4.048, 8.758, 8.357], [2.879, 6.517, 0.271], [0.562, 1.145, 7.105], [2.681, 0.144, 8.33], [1.441, 8.851, 7.222], [3.837, 4.612, 1.921], [5.107, 3.713, 4.684], [0.824, 4.442, 9.834], [4.714, 0.242, 0.946], [3.406, 1.89, 2.887], [0.547, 1.087, 9.699], [7.434, 4.919, 5.12], [0.356, 2.11, 4.508], [6.229, 0.918, 4.097], [0.005, 6.397, 6.326], [5.278, 7.442, 6.392], [5.834, 3.218, 1.009], [8.832, 0.658, 1.065], [7.458, 8.918, 8.432], [9.76, 9.861, 7.037]], "Zr": [[0.235, 5.594, 8.324], [7.694, 9.812, 10.496], [3.945, 8.037, 4.686], [3.029, 3.245, 6.189], [8.703, 6.448, 4.45], [0.967, 5.5, 4.699], [7.271, 7.277, 1.537]]}}, "structure_relaxed_by_dft": {"cubic_cell_side_angstrom": 10.82, "positions_angstrom": {"Al": [[8.128, 9.175, 6.826], [10.226, 0.28, 8.275], [4.092, 4.662, 3.589], [10.282, 7.451, 10.739], [2.124, 1.681, 9.066], [3.43, 4.707, 8.622]], "Hf": [[7.01, 1.69, 8.192], [4.468, 9.159, 1.512], [10.81, 8.355, 5.964], [10.639, 0.188, 0.492], [9.791, 4.556, 1.921], [1.568, 2.505, 2.878], [4.299, 10.482, 9.552], [9.58, 1.399, 3.343], [7.119, 9.819, 3.625], [5.28, 0.354, 5.85], [8.015, 4.991, 9.182], [0.844, 9.093, 2.924], [5.755, 7.703, 8.389], [5.734, 5.498, 6.036], [10.21, 2.681, 6.431], [2.644, 7.651, 9.349], [4.845, 5.52, 0.341], [6.92, 2.823, 4.461], [1.807, 4.827, 0.609], [2.085, 10.536, 6.46], [4.037, 2.25, 1.015], [7.539, 2.422, 0.577]], "O": [[9.038, 10.335, 3.639], [5.74, 8.955, 10.221], [0.954, 9.818, 4.849], [0.654, 0.334, 2.414], [2.555, 3.103, 8.124], [6.917, 9.894, 5.765], [10.547, 7.562, 3.896], [8.638, 8.061, 0.343], [9.916, 4.819, 4.063], [3.645, 4.131, 10.275], [8.217, 5.735, 2.42], [8.748, 3.937, 0.191], [6.829, 9.42, 1.61], [8.951, 1.479, 7.837], [6.94, 0.848, 10.086], [6.898, 3.274, 9.303], [3.109, 9.213, 10.71], [0.676, 7.522, 9.46], [3.41, 1.351, 5.865], [2.161, 7.068, 4.837], [1.058, 4.562, 2.553], [3.613, 1.533, 9.997], [9.44, 6.326, 9.402], [0.984, 4.01, 6.281], [4.527, 6.293, 9.24], [4.741, 6.151, 4.26], [6.812, 5.93, 10.681], [2.276, 5.956, 8.136], [6.318, 2.17, 6.361], [5.188, 7.177, 1.526], [9.452, 4.17, 7.759], [9.56, 10.209, 9.7], [7.957, 2.675, 2.667], [5.096, 9.247, 3.521], [10.444, 2.578, 1.91], [2.77, 8.725, 2.732], [8.704, 7.773, 5.969], [3.828, 9.719, 5.791], [6.806, 5.901, 7.791], [10.748, 6.056, 0.966], [5.509, 0.294, 7.895], [2.579, 4.14, 4.361], [0.127, 9.012, 0.984], [8.745, 2.201, 5.116], [2.025, 2.73, 0.898], [4.368, 4.478, 7.1], [7.441, 7.802, 3.577], [4.052, 8.741, 8.324], [2.848, 6.503, 0.252], [0.573, 1.146, 7.082], [2.666, 0.14, 8.327], [1.466, 8.796, 7.226], [3.795, 4.601, 1.906], [5.082, 3.696, 4.672], [0.805, 4.399, 9.799], [4.709, 0.247, 0.938], [3.426, 1.88, 2.89], [0.549, 1.102, 9.666], [7.408, 4.891, 5.1], [0.354, 2.086, 4.5], [6.243, 0.915, 4.058], [10.803, 6.35, 6.304], [5.269, 7.431, 6.365], [5.81, 3.266, 1.004], [8.799, 0.674, 1.082], [7.441, 8.913, 8.408], [9.753, 9.83, 7.027]], "Zr": [[0.226, 5.574, 8.307], [7.672, 9.777, 10.458], [3.924, 8.015, 4.666], [3.023, 3.229, 6.17], [8.679, 6.425, 4.44], [0.959, 5.464, 4.672], [7.238, 7.249, 1.533]]}}, "run_times": ["melt and quench on the learned potential PET-MAD-S 1.6 (with VASP's single points, to correct its pressure), 6 runs (102 atoms): 7,606 to 7,983 s each on 4 vCPUs (AMD EPYC).", "r²SCAN+rVV10 relaxation in VASP, 6 runs (102 atoms): 493 to 1,120 s each on 16 vCPUs (AMD EPYC).", "r²SCAN response to a field in VASP, 4 runs (102 atoms): 883 to 2,262 s each on 16 vCPUs (AMD EPYC, Intel Xeon).", "r²SCAN+rVV10 force constants in VASP, 4 runs (102 atoms): 471 to 853 s each on 16 vCPUs (AMD EPYC, Intel Xeon).", "r²SCAN+rVV10 elastic constants in VASP, 6 runs (102 atoms): 780 to 1,190 s each on 16 vCPUs (AMD EPYC, Intel Xeon).", "HSE06 levels in VASP, 4 runs (102 atoms): 171 to 237 s each on 16 vCPUs (AMD EPYC, Intel Xeon).", "r²SCAN optical spectrum in VASP, 4 runs (102 atoms): 863 to 1,766 s each on 16 vCPUs (AMD EPYC)."]}